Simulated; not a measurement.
{"formula": "LaGaSn", "space_group": "Cc", "property": "Mössbauer parameters", "of": {"nucleus": "119Sn"}, "method": {"name": "r²SCAN", "program": "dft", "known_error": "In our tests its isomer shifts missed 27 measured ones by 0.12 mm/s on average, and its splittings were typically a quarter off, and too large for tin(II)."}, "notes": ["The parameters are for atoms at rest. Velocities are for the γ ray of 23.87 keV. The splitting has the sign of eQVzz, for the excited level's tabulated quadrupole moment Q of −132 mb (Stone, IAEA, INDC(NDS)-0833, 2021).", "The isomer shift is against CaSnO₃ or SnO₂, from the density at the nucleus by a straight line that is fitted to the measured shifts of 27 sites. How well it ranks similar crystals hasn't been tested.", "Spin–orbit coupling is left out, which can move the gradients at and beside Sn. In our tests it moved some heavy elements' by next to nothing, and Bi's in Bi₂Se₃ by over half."], "caution": "The crystal's structure or ground state is in some doubt; see the notes after the results.", "values": {"sites": {"Sn": {"isomer_shift_mm_per_s": 1.79, "quadrupole_splitting_mm_per_s": 0.87, "Vzz_1e21_V_per_m2": -10.3, "asymmetry": 0.36, "Vzz_axis": "at 76° to its shortest bond (to Ga)"}}}, "structure": {"cell": {"a": 6.445, "b": 6.425, "c": 8.407, "beta": 112.2}, "sites": [["La", "4a", 0, 0.1171, 0], ["Ga", "4a", 0.1407, 0.4349, 0.667], ["Sn", "4a", 0.3945, 0.1074, 0.8333]], "relaxed_in": "r²SCAN", "starting_structure": "a calculated one from the Alexandria database"}, "ground_state": {"method": "r²SCAN", "program": "dft", "energy_above_hull_meV_per_atom": 28, "magnetic_order": "none"}, "notes_on_the_results": {"notes": ["By Löwdin's projections, Sn's valence shell holds 1.22 s and 2.84 p electrons, of which the p orbital along the axis of Vzz holds 1.07 electrons, and the two across it 0.88 each on average. These counts move charge from anions to cations, so they compare only between sites with like neighbours, and to about 0.03 electron. In our tests an imbalance of under 0.2 electron followed the gradient poorly. In a few test crystals an s electron was worth about +3.6 mm/s of shift, and a p electron −0.4.", "The remaining notes are on the crystal's structure and ground state.", "The crystal lies 28 meV per atom above another structure of this formula, one from Alexandria in space group P3m1.", "The ground state's bands, in r²SCAN, touch or overlap only slightly, and that functional can close a real gap."]}, "run_times": {"this_property": ["r²SCAN single point with electric field gradients, 2 runs (6 atoms): 26 s (1,152 k-points) and 35 s (2,800 k-points) on 16 vCPUs.", "r²SCAN single point (6 atoms, 576 k-points): 67 s on 4 vCPUs (Intel Xeon).", "Together these used 21 vCPU-minutes."]}}